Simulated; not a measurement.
{"formula": "Sm", "space_group": "R-3m", "property": "sound speeds, the Debye temperature, and rough estimates of the thermal conductivity", "method": {"name": "Christoffel's equation for sound, starting from the crystal as relaxed in LDA", "program": "dft", "run_in": "LDA", "by_quantity": ["Debye temperature, longitudinal speed of sound, transverse speed of sound: LDA, from the elastic constants"], "in_general": "The elastic constants, from strained cells in the ground state's own method, give the speeds and the Debye temperature. Cahill's model gives the conductivity of a glass, and Slack's formula a rough one for the crystal, with no scattering calculated and the anharmonicity guessed from Poisson's ratio. In our test on 51 measured crystals, with r²SCAN's elastic constants, Slack's was typically off by a factor of 2.6, either way. The ground state's own program gives the stresses. Our own scripts fit the elastic constants to them, and apply the published formulas.", "caveats": ["Our PAW files hold the 4f electrons of Sm in the core, as those of a trivalent ion, so its 4f moments and levels are left out unless a method treats that shell by name."]}, "values": {"longitudinal_sound_speed_of_a_polycrystal_in_km/s": 3.03, "shear_sound_speed_of_a_polycrystal_in_km/s": 1.72, "Debye_mean_of_the_sound_speeds_in_km/s": 1.91, "highest_sound_speed_in_any_direction_in_km/s": 3.24, "lowest_sound_speed_in_any_direction_in_km/s": 1.54, "acoustic_impedance_of_a_polycrystal_in_MRayl": 25.0, "Debye_temperature_from_the_elastic_constants_in_K": 182, "least_lattice_thermal_conductivity_at_300_K_by_Cahill's_model_in_W/(m_K)": 0.36, "lattice_thermal_conductivity_at_300_K_by_Slack's_formula_in_W/(m_K)": null}, "structure": {"cell": {"a": 3.521, "c": 25.386}, "sites": [["Sm", "3a", 0, 0, 0], ["Sm", "6c", 0, 0, 0.2227]], "relaxed_in": "LDA", "starting_structure": "a measured one from the Crystallography Open Database"}, "notes_on_the_results": {"notes": ["Sound, from the elastic constants by the DFT code's LDA: in a polycrystal 3.03 km/s lengthwise and 1.72 in shear, from a bulk modulus of 43.1 GPa, a shear modulus of 24.5 GPa and a density of 8.24 g/cm³. Its acoustic impedance is 25.0 MRayl.", "The three waves' speeds in km/s are 3.08, 1.82 and 1.54 along a; 3.24, 1.61 and 1.61 along c. Over all directions they range from 1.54 to 3.24.", "Debye temperature: 182 K, from a mean speed of 1.91 km/s, which is over the single crystal's directions and weights the slowest waves most.", "Cahill's model gives 0.36 W/(m K) at 300 K for the conductivity that its lattice would have as a glass, which is roughly the least that it could have.", "In LDA it is a metal, whose electrons carry and scatter heat, so Slack's estimate is left out."]}, "run_times": {"this_calculation": ["LDA relaxation in a fixed cell for the elastic constants, 4 runs (3 atoms, 21×21×21 k-mesh): from 31 s to 51 s (both of those: 3 steps) on 16 vCPUs, summing to 3.0 min."]}}